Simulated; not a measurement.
{"formula": "LiSrScCl6", "space_group": "P-31c", "property": "Bader charges", "method": {"name": "r²SCAN+rVV10, with Bader's analysis of the density", "program": "our DFT code", "known_error": "In our tests on over 100 crystals, our DFT code's and VASP's mean charges of an element differed by 0.01 e in the median, and by about 0.3 e at most, in perchlorates, where our DFT code's match a calculation with all the electrons."}, "notes": ["A Bader charge is not an oxidation state: in a salt it's usually smaller, and in an alloy it also counts how the atoms share the space.", "Our own script averages the atoms' charges, and gives any maximum of the density on a bond between two like atoms of a non-metal or metalloid to those atoms.", "The remaining notes are on the crystal's structure and ground state.", "The gap of a halide in r²SCAN+rVV10 is typically 25 to 35% too narrow, by our tests."], "values": {"mean_charges_e": {"Li": 0.91, "Sr": 1.66, "Sc": 2.03, "Cl": -0.77}, "mean_basin_volumes_Å3": {"Li": 3.6, "Sr": 19.1, "Sc": 9.6, "Cl": 32.2}}, "structure": {"cell": {"a": 6.485, "c": 12.416}, "sites": [["Li", "2c", "1/3", "2/3", 0.25], ["Sr", "2b", 0, 0, 0], ["Sc", "2d", "2/3", "1/3", 0.25], ["Cl", "12i", 0.0059, 0.3655, 0.6355]], "relaxed_in": "r²SCAN+rVV10", "starting_structure": "a calculated one from the Alexandria database"}, "ground_state": {"method": "r²SCAN+rVV10", "program": "our DFT code", "energy_above_hull_meV_per_atom": 16, "magnetic_order": "none"}, "run_times": {"this_property": ["Our DFT code, r²SCAN+rVV10 single point with Bader charges (18 atoms, 108 k-points): 13 s on 16 vCPUs (Intel Xeon)."]}}